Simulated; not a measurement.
{"formula": "LiMg4V3O12", "space_group": "I-42d", "property": "elastic stiffness", "method": {"name": "r²SCAN, from the stresses under strains of about 1% with the atoms relaxed, at 0 K", "program": "dft", "known_error": "In our tests of r²SCAN on semiconductors and insulators without moments, the bulk modulus was typically 6% from the measured one (167 crystals), and the shear modulus 4%, mostly too high (57)."}, "notes": ["The constants are the independent ones, in Voigt's notation, with x along a and y in the plane of a and b.", "The first three moduli are a polycrystal's, as Hill's means of Reuss's and Voigt's bounds, and they give the sound speeds and the Debye temperature. The hydrostatic bulk modulus is a single crystal's, in the limit of zero pressure. The minimum conductivity is Cahill's estimate of what vibrations alone would carry in the same solid fully disordered, at high temperature, and isn't the crystal's.", "An elastically stable crystal can still have unstable vibrations.", "The remaining notes are on the crystal's structure and ground state.", "In a chromate or an alkali metal's vanadate, the gap in r²SCAN can be too wide, as four were by 15 to 23% in our tests."], "structure": {"cell": {"a": 6.856, "c": 18.85}, "sites": [["Li", "4a", 0, 0, 0], ["Mg", "8c", 0, 0, 0.275], ["Mg", "8d", 0.2572, 0.25, 0.125], ["V", "4b", 0, 0, 0.5], ["V", "8d", 0.851, 0.25, 0.125], ["O", "16e", 0.0103, 0.2117, 0.1942], ["O", "16e", 0.042, 0.2284, 0.3517], ["O", "16e", 0.0524, 0.2093, 0.5455]], "relaxed_in": "r²SCAN", "starting_structure": "a measured one from the Crystallography Open Database"}, "values": {"bulk_modulus_GPa": 116, "shear_modulus_GPa": 55.5, "young_modulus_GPa": 144, "poisson_ratio": 0.29, "elastically_stable": true, "elastic_constants_GPa": {"C11": 212, "C12": 101, "C13": 78.4, "C33": 139, "C44": 56.7, "C66": 66.4}, "density_g_per_cm3": 3.37, "hydrostatic_bulk_modulus_GPa": 112, "bulk_modulus_bounds_GPa": [112, 120], "shear_modulus_bounds_GPa": [54.7, 56.3], "universal_anisotropy_index": 0.21, "bulk_over_shear_modulus": 2.09, "young_moduli_along_x_y_z_GPa": [149, 149, 99.5], "linear_compressibilities_along_x_y_z_per_TPa": [1.95, 1.95, 5.0], "longitudinal_sound_speed_km_per_s": 7.52, "transverse_sound_speed_km_per_s": 4.06, "mean_sound_speed_km_per_s": 4.53, "debye_temperature_K": 605, "minimum_lattice_thermal_conductivity_W_per_m_K": 1.8}, "ground_state": {"method": "r²SCAN", "program": "dft", "energy_above_hull_meV_per_atom": 5, "magnetic_order": "none"}, "run_times": {"this_property": ["r²SCAN relaxation in a fixed cell for the elastic constants, 5 runs (40 atoms, 75 k-points): from 21 s (3 steps) to 71 s (6 steps) on 16 vCPUs (AMD EPYC), summing to 3.9 min."]}}